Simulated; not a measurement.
{"formula": "PdPt5Zn2", "space_group": "Pbam", "property": "plasma frequency and Fermi velocity", "method": {"name": "r²SCAN", "program": "The DFT code and BoltzTraP2 26.3.1", "known_error": "In our tests on 28 metals, its plasma frequencies missed the measured ones by 13% in the median and were mostly too high, most of all in the magnets Fe and FeSn, at 1.7 and 2.6 times the measured."}, "notes": ["BoltzTraP2 interpolated the bands from 14663 irreducible k-points. The sums over the Fermi surface are at 300 K, without spin–orbit coupling. The plasma frequency is Drude's, unscreened. All electrons are taken to have one mean free path λ, which isn't calculated. Correlations that make electrons heavier are left out."], "structure": {"cell": {"a": 5.497, "b": 10.985, "c": 3.905}, "sites": [["Pd", "2a", 0, 0, 0], ["Pt", "2c", 0, 0.5, 0], ["Pt", "4g", 0.0079, 0.2514, 0], ["Pt", "4h", 0.2474, 0.626, 0.5], ["Zn", "4h", 0.2446, 0.8767, 0.5]], "relaxed_in": "r²SCAN", "starting_structure": "a calculated one from the Alexandria database"}, "values": {"plasma_frequency_eV": 5.28, "rms_fermi_velocity_1e5_m_per_s": 3.91, "resistivity_times_mean_free_path_1e-16_ohm_m2": 7.86, "lowest_plasma_frequency_eV": 5.02, "highest_plasma_frequency_eV": 5.46, "resistivity_times_mean_free_path_along_best_axis_1e-16_ohm_m2": 7.51, "resistivity_times_mean_free_path_along_worst_axis_1e-16_ohm_m2": 8.53}, "ground_state": {"method": "r²SCAN", "program": "dft", "energy_above_hull_meV_per_atom": 12, "magnetic_order": "none"}, "notes_on_the_results": {"notes": ["The plasma frequency is 5.46 eV along a, 5.36 along b and 5.02 along c, with a root mean square of 5.28. On their own k-mesh, these sums have 1.03 states per eV and atom at the Fermi level.", "The resistivity times λ is 7.51 × 10⁻¹⁶ Ω m² along a, 7.63 along b and 8.53 along c, with a harmonic mean of 7.86."]}, "run_times": {"this_property": ["r²SCAN single point with band energies, 45 runs (16 atoms, 180 k-points): from 19 s (bands at 64 k-points) to 2.0 min (bands at 719 k-points) on 16 vCPUs, summing to 36 min.", "BoltzTraP2, band interpolation and Boltzmann transport, 5 runs (16 atoms, 11 bands): from 6 s (64 irreducible k-points) to 48 s (2,652 irreducible k-points) on 4 vCPUs (AMD EPYC), summing to 82 s.", "BoltzTraP2, band interpolation and Boltzmann transport, 2 runs (16 atoms, 11 bands): 3.1 min (7,191 irreducible k-points) and 13 min (14,663 irreducible k-points) on 32 vCPUs (AMD EPYC).", "Together these used 18 vCPU-hours."]}}